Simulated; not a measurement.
{"formula": "YGaO3", "space_group": "Pnma", "property": "point defect", "of": {"defect": "F on O's site", "site": ["O", "8d", 0.197, 0.5543, 0.6952]}, "method": {"name": "r²SCAN supercell at one k-point, searched from several starting structures in PBEsol, corrected for its size, and set against HSE06's band edges", "program": "VASP 6.6.1, with our DFT code for the band edges and the permittivity, and pydefect 0.10.1 for the correction", "known_error": "Twenty donors' levels were 0.15 eV from measured ones on average, but the seven deeper than 0.1 eV were 0.4 off and the worst 1.4; formation energies were 0.5 eV off for Schottky and Frenkel pairs, nearly all in halides, and a like calculation of neutral oxygen vacancies was 0.8 eV off."}, "notes": ["The remaining notes are on the crystal's structure and ground state.", "The gap in r²SCAN is typically 20 to 30% too narrow, by our tests."], "caution": "Some of these results are doubtful; see the notes after them.", "values": {"host_band_gap_eV": 5.82, "stable_charges": null, "transition_levels": [{"charges": "+1/0", "above_valence_band_eV": null, "below_conduction_band_eV": null}, {"charges": "0/-1", "above_valence_band_eV": null, "below_conduction_band_eV": null}], "formation_energy_with_fermi_level_at_valence_band_top_eV": {"+1": -2.81, "0": null, "-1": 8.59}, "formation_energy_with_fermi_level_in_mid_gap_eV": 0.1, "growth_for_these_energies": {"favours_the_defect": "most", "chemical_potentials_from_elements_at_0_K_eV": {"F": -4.77, "O": -3.65}, "in_equilibrium_with": ["the phases into which the crystal would decompose, in its place", "elemental Ga", "solid Y₃Ga₅O₁₂ from the Materials Project", "solid YOF from the Materials Project"]}, "unpaired_electrons": {"+1": 0, "0": 1, "-1": 0}}, "structure": {"cell": {"a": 5.536, "b": 7.545, "c": 5.256}, "sites": [["Y", "4c", 0.0671, 0.25, 0.4821], ["Ga", "4a", 0, 0, 0], ["O", "4c", 0.4651, 0.25, 0.6057], ["O", "8d", 0.197, 0.5543, 0.6952]], "relaxed_in": "r²SCAN", "starting_structure": "a calculated one from the Materials Cloud three-dimensional crystals database, as copied in the data set Massive Atomic Diversity"}, "ground_state": {"method": "r²SCAN", "program": "our DFT code", "energy_above_hull_meV_per_atom": 31, "magnetic_order": "none"}, "notes_on_the_results": {"notes": ["Charges from +1 to −1 were calculated, in a supercell of 80 atoms whose images lie 10.5 Å apart. There, at one mean-value k-point, away from Γ, VASP relaxed ten defect structures with PBEsol, and then, with r²SCAN, the best at each charge that the defect held. A relaxation stops, often at its first step in the second functional, once it is predicted to gain under 4 meV more in the first or 8 meV in the second, and that gain is counted. One that runs out of steps may have up to 50 meV left. The size correction (after Kumagai and Oba) uses a static permittivity of 17.5 to 19.9 by axis. Of two sites it is on the one that is lowest at a charge of +1, by 0.01 eV in PBEsol. Its other charges were started only there, and on another site its levels may differ.", "Aligned by the mean electrostatic potential, HSE06's valence-band top lies 0.78 eV below r²SCAN's, and its conduction-band bottom 0.24 eV above r²SCAN's, whose gap is 4.80 eV with the supercell's settings. Unless it is said below, a deep level stays put while those edges move, so its depth changes by that edge's shift.", "The charges' crossing (+1/−1) lies 5.70 eV above the valence-band top.", "At a charge of +1, it has 2 Ga at 2.14 to 2.17 Å and 3 Y at 2.35 to 2.73 Å, where O had 2 Ga at 1.98 to 2.01 Å and 3 Y at 2.28 to 2.65 Å. At a charge of −1, it has 1 Ga at 1.87 Å and 2 Y at 2.21 to 2.44 Å, where O had 2 Ga at 1.98 to 2.01 Å and 3 Y at 2.28 to 2.65 Å (of which 1 Y is now 3.06 Å away and 1 Ga is now 2.61 Å away), and lies 0.8 Å off the site. At a charge of 0 the defect has the localised electron. 38% of its orbital is on one Ga, with 22% in all on three O nearby. The Ga's 5 bonds to O, of 1.91 to 1.99 Å, lengthen by between 0.04 and 0.13 Å, and its bond to F, of 2.14 Å, lengthens by 0.29 Å.", "These energies put the crystal 31 meV per atom above its competing phases of other formulas, so it is taken as level with them, which narrows the chemical potentials' range or fixes them.", "The following capture's numbers are only for information, and aren't settled, since the energy of one of its two charges isn't. At a charge of 0 the defect can capture a hole from the valence-band top, which frees 5.59 eV. The atoms then move, by 2.6 amu^½ Å in mass-weighted distance, and give 1.69 eV to phonons, so the emission peaks at 3.90 eV. Of that relaxation, 0.36 eV is the correction for the cell's size, mostly for the ions' polarisation beyond it. The motion and its forces are only those within the cell. By the forces that set off that motion, the phonons' mean energy is 59 meV, and so the Huang–Rhys factor is 29. That makes the band 0.74 eV wide at half its height in the cold, and 0.82 eV at 300 K. The two states' parabolas cross 2.2 eV up, which is the classical barrier to capture without light. Any error in HSE06's gap passes into these energies.", "At a charge of 0 the electron is loosely trapped. In our tests such ones came out up to 1.1 eV deeper than in HSE06, so that charge's energy and levels aren't settled.", "These numbers aren't settled, and are only for information. The charges that came out stable are +1, 0 and −1. With the Fermi level at the valence-band top, the formation energy came out at 2.78 eV at a charge of 0. A localised carrier's energy is from an orbital of the distorted cell without it, and moves with its band edge from r²SCAN to HSE06. Counted from the valence-band top, the runs put the level (+1/0) at 5.59 eV and the level (0/−1) at 5.82 eV.", "F₂ and O₂ are taken as no richer than at 1000 K and 1 bar, and all else is at 0 K. With the Fermi level less than 2.81 eV above the valence-band top its energy is below zero, so it would form until it had pushed the Fermi level back.", "Only the nearest neighbours are listed, so longer bonds may be left out. HSE06 often makes so wide a gap too narrow, by a few tenths of an eV or, in the widest, by over 2 eV, so levels may lie further from one edge or both than is given, and one just inside the true gap may be missed. The edges' error also passes into the formation energies of charged states, and of those with a shallow or localised carrier."]}, "run_times": {"this_property": ["Our DFT code, r²SCAN single point (20 atoms, 54 k-points): 10 s on 4 vCPUs (AMD EPYC).", "Our DFT code, HSE06 single point with band energies (20 atoms, 24 k-points, bands at 2 k-points): 43 s on 16 vCPUs (AMD EPYC).", "Our DFT code, r²SCAN single point with band energies (20 atoms, 96 k-points, bands at 4 k-points): 16 s on 4 vCPUs (AMD EPYC).", "Our DFT code, r²SCAN DFPT Γ-point phonons, permittivity and Born charges with their ground state (20 atoms, 54 k-points, further k-points of its own for the field's response): 30 s on 16 vCPUs (AMD EPYC).", "pydefect, finite-size charge corrections, 15 runs: 2 to 3 s each on 4 vCPUs (AMD EPYC), summing to 38 s.", "Its runs, timed or not, include those on the perfect crystal, and any on an element, but not those behind its hull of competing phases."]}}